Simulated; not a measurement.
{"formula": "KC2O2N7", "space_group": "P2_1/c", "property": "relaxed structure and formation energy", "method": {"name": "r²SCAN", "program": "dft", "known_error": "On compounds other than oxides and halides in our tests, it missed measured formation enthalpies by 0.06 eV per atom and volumes by 1.6% on average. Its competing phases and elements may have used any of our builds. Put on one zero, their energies agreed within 0.13 meV per atom in nine of ten, but about one magnetic run in fifty ended in another state."}, "notes": ["A learned potential took the relaxation's first steps, and DFT finished it. No distortion of lower symmetry was looked for, except any that an order of spins or orbitals brings, so the crystal may be unstable against one.", "The hull is built from a list of measured and predicted phases of these elements, in the same method. Most of those were relaxed by a learned potential and then loosely by DFT, which in a few left the potential's cell as it was.", "A label such as C1 counts that element's sites, in the structure's order.", "The formation energy is relative to bcc K, graphite, O₂ molecules and N₂ molecules.", "Our list of phases has no other structure of this formula, so none was compared.", "The gap in r²SCAN is typically 20 to 30% too narrow, by our tests."], "values": {"formation_energy_eV_per_atom": 0.022, "energy_above_hull_meV_per_atom": 602, "cohesive_energy_eV_per_atom": 4.58, "band_gap_eV": 2.3, "gap_is_direct": false, "least_direct_gap_eV": 2.35, "density_g_per_cm3": 1.9, "volume_Å3_per_atom": 14.08, "magnetic_order": "none", "dimensions_of_bonding": 3, "is_polar": false, "nearest_neighbours_Å": {"N–N": 1.13, "O–N": 1.23, "C–N": 1.33, "K–O": 2.83}, "neighbours": {"K": "3 O (1 at 2.83, 1 at 2.92 and 1 at 2.95 Å) and 6 N at 2.91 to 3.11 Å [2 more N at 3.65 to 3.74 Å]", "C1 and C2": "3 N at 1.33 to 1.42 Å", "O1": "1 N at 1.23 Å and 1 K at 2.92 Å", "O2": "1 N at 1.24 Å and 2 K at 2.83 and 2.95 Å", "N1": "1 N at 1.23 Å, 1 C at 1.39 Å (N–N–C 118°) and 1 K at 3.08 Å", "N2": "2 N at 1.13 and 1.23 Å (172° apart)", "N3": "1 N at 1.13 Å", "N4 and N7": "1 N at 1.34 Å, 1 C at 1.33 to 1.35 Å (N–N–C 105°) and 2 K at 2.91 to 3.11 Å", "N5": "2 C at 1.33 and 1.35 Å (99° apart) and 1 K at 2.91 Å", "N6": "2 O at 1.23 and 1.24 Å (123° apart) and 1 C at 1.42 Å"}, "shortest_distances_of_other_pairs_Å": {"K–C": 3.46}, "lowest_mixture_of_other_formulas": [{"formula": "N2", "space_group": "Pa-3", "share_of_atoms": 0.583, "formation_energy_eV_per_atom": -0.016, "structure_is_from": "the Materials Project"}, {"formula": "K2C2O5", "space_group": "P2_1", "share_of_atoms": 0.188, "formation_energy_eV_per_atom": -1.768, "structure_is_from": "our own calculations"}, {"formula": "K2CO3", "space_group": "P2_1/c", "share_of_atoms": 0.125, "formation_energy_eV_per_atom": -1.914, "structure_is_from": "the Materials Project"}, {"formula": "C", "share_of_atoms": 0.104}], "energy_above_that_mixture_meV_per_atom": 602}, "structure": {"cell": {"a": 4.483, "b": 11.649, "c": 13.092, "beta": 98.64}, "sites": [["K", "4e", 0.0964, 0.097, 0.1375], ["C", "4e", 0.1628, 0.2151, 0.8993], ["C", "4e", 0.4313, 0.1641, 0.7952], ["O", "4e", 0.2267, 0.5813, 0.7948], ["O", "4e", 0.4141, 0.7475, 0.8453], ["N", "4e", 0.025, 0.7291, 0.0414], ["N", "4e", 0.1206, 0.6333, 0.0703], ["N", "4e", 0.227, 0.5464, 0.0875], ["N", "4e", 0.2552, 0.1079, 0.9281], ["N", "4e", 0.2654, 0.2449, 0.3157], ["N", "4e", 0.3937, 0.6634, 0.7867], ["N", "4e", 0.4324, 0.075, 0.8592]], "relaxed_in": "r²SCAN", "before_relaxation": {"source": "a calculated one from the Materials Cloud three-dimensional crystals database, as copied in the data set Massive Atomic Diversity", "space_group": "P2_1/c", "cell": {"a": 4.526, "b": 11.534, "c": 13.072, "beta": 97.86}, "sites": [["K", "4e", 0.1125, 0.0969, 0.1365], ["C", "4e", 0.1537, 0.2147, 0.8961], ["C", "4e", 0.4287, 0.1629, 0.7929], ["O", "4e", 0.225, 0.5785, 0.795], ["O", "4e", 0.4108, 0.7463, 0.8478], ["N", "4e", 0.0356, 0.7291, 0.0456], ["N", "4e", 0.1286, 0.6317, 0.071], ["N", "4e", 0.2331, 0.5425, 0.0853], ["N", "4e", 0.2454, 0.1062, 0.9253], ["N", "4e", 0.2614, 0.2452, 0.3125], ["N", "4e", 0.3925, 0.6617, 0.7883], ["N", "4e", 0.4258, 0.0731, 0.8576]]}}, "notes_on_the_results": {"notes": ["No moments survive from a start with parallel spins.", "The band gap is indirect, from the zone-boundary point k = (0.5, 0, 0) to Γ. The least direct gap lies at a point near k = (0.24, 0, −0.1). Here k is in the reciprocal axes of the conventional cell."]}, "run_times": {"relaxation_and_ground_state": ["The learned potential PET-MAD, first guess at the structure, which DFT may not use (48 atoms): 17 s on 4 vCPUs (AMD EPYC).", "r²SCAN single point, 2 runs (48 atoms): 8 s (20 k-points, spin-polarised) and 18 s (56 k-points) on 16 vCPUs.", "r²SCAN relaxation (48 atoms, 20 k-points, 11 steps): 64 s on 16 vCPUs (Intel Xeon).", "r²SCAN single point with band energies, 2 runs (48 atoms, 20 k-points): 26 s (bands at 32 k-points) and 47 s (bands at 68 k-points) on 16 vCPUs (Intel Xeon).", "Together these used 45 vCPU-minutes."]}}